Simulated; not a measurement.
{"formula": "SrCd(SO4)2", "space_group": "P-3", "property": "Bader charges", "method": {"name": "r²SCAN, with Bader's analysis of the density", "program": "our DFT code", "known_error": "In our tests on over 100 crystals, our DFT code's and VASP's mean charges of an element differed by 0.01 e in the median, and by about 0.3 e at most, in perchlorates, where our DFT code's match a calculation with all the electrons."}, "notes": ["A Bader charge is not an oxidation state: in a salt it's usually smaller, and in an alloy it also counts how the atoms share the space.", "Our own script averages the atoms' charges, and gives any maximum of the density on a bond between two like atoms of a non-metal or metalloid to those atoms.", "The remaining notes are on the crystal's structure and ground state.", "The gap in r²SCAN is typically 20 to 30% too narrow, by our tests."], "structure": {"cell": {"a": 5.024, "c": 7.526}, "sites": [["Sr", "1a", 0, 0, 0], ["Cd", "1b", 0, 0, 0.5], ["S", "2d", "1/3", "2/3", 0.2299], ["O", "2d", "1/3", "2/3", 0.0337], ["O", "6g", 0.089, 0.3615, 0.2919]], "relaxed_in": "r²SCAN", "starting_structure": "a calculated one from the Alexandria database"}, "values": {"mean_charges_e": {"Sr": 1.73, "Cd": 1.51, "S": 4.08, "O": -1.43}, "mean_basin_volumes_Å3": {"Sr": 17.1, "Cd": 14.9, "S": 3.5, "O": 15.6}}, "ground_state": {"method": "r²SCAN", "program": "our DFT code", "energy_above_hull_meV_per_atom": 35, "magnetic_order": "none"}, "run_times": {"this_property": ["Our DFT code, r²SCAN single point with Bader charges (12 atoms, 288 k-points): 16 s on 4 vCPUs (Intel Xeon)."]}}